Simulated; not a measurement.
{"material": "amorphous Si₆₄Al₃₆ oxynitride with 13% N", "family": "silicate, aluminate and oxynitride glasses", "design": {"Al": 36, "Mg": 0, "Sr": 0, "La": 0, "Y": 0, "Sc": 0, "Ta": 0, "Ti": 0, "nitrogen": 13}, "nominal_atomic_percent": {"Si": 23.63, "Al": 13.29, "O": 54.88, "N": 8.2}, "method": "A learned potential (a NEP fitted to r²SCAN) cooled 16 melts of about 400 atoms from 3879 K at 7 K/ps in LAMMPS. Anions were kept from pairing in the melts, and any percentage of N in the name is of the anions. The densities and neighbours are the potential's, at 300 K, over the 16 that stayed amorphous. The mean coordination counts the anions around a cation, which lie within 2.4 Å of Al and 2.1 Å of Si, or 0.1 Å more for nitrogen. The neighbours are counted in the same way. The rest are means over small cells, which the potential quenched faster. r²SCAN in the DFT code relaxed the atoms without spin, in a cell whose volume the potential had set, and HSE06 was run on the result. A gap lies between a cell's highest filled and lowest empty levels at Γ, so tail and defect states count. The formation energy is from the elements' crystals and O₂ and N₂ molecules, with no correction. The quench is many orders of magnitude faster than any real melt's, and the glass has no hydrogen or pores, so a deposited film may be denser or lighter. This composition may crystallise, unmix or lose nitrogen when it is really melted.", "check_against_measurements": {"summary": "This method's density was compared with 56 measurements on bulk silicate, aluminate and oxynitride glasses, of which 23 were new after the potential's last refit. It was 4% low on average and 11% low at worst, in the only glass with Ta, and a change between two glasses was off by 3.7% (root mean square). Only one glass had Ti, and every one with nitrogen also had Mg, Sr, Sc, Y or La. The number density is the same quantity over the known mean mass, so it has the same errors. No deposited film was compared, and nor was any gap, formation energy or coordination number.", "properties": {"density": {"bar": "met", "least_change_taken_as_resolved": "8%"}, "number density": {"bar": "met", "least_change_taken_as_resolved": "8%"}}}, "density_g_per_cm3": {"mean": 2.525, "standard_error": 0.01}, "atoms_per_nm3": {"mean": 75.455, "standard_error": 0.304}, "mean_coordination": {"mean": 4.082, "standard_error": 0.007}, "formation_energy_ev_per_atom": {"mean": -2.671, "standard_error": 0.012}, "r2scan_gap_ev": {"mean": 3.953, "standard_error": 0.094}, "hse06_gap_ev": {"mean": 4.911, "standard_error": 0.097}, "each_glass_density_g_per_cm3": [2.52, 2.543, 2.477, 2.493, 2.593, 2.447, 2.481, 2.565, 2.535, 2.504, 2.56, 2.552, 2.565, 2.522, 2.484, 2.557], "neighbours": {"Al": {"O": {"number": 3.678, "distance_angstrom": 1.816}, "N": {"number": 0.546, "distance_angstrom": 1.886}}, "Si": {"O": {"number": 3.238, "distance_angstrom": 1.636}, "N": {"number": 0.764, "distance_angstrom": 1.726}}}, "small_cells": {"asked": 6, "relaxed": 6, "with_hse06": 6, "whose_relaxation_ended_early": 0, "with_crystalline_order": 0}, "run_times": ["a learned potential's quench at 7 K/ps in LAMMPS, 4 melts to a run, 4 runs (398 to 401 atoms): 4,184 to 5,324 s each on 4 vCPUs (AMD EPYC).", "a learned potential's quench of 6 small cells in LAMMPS (81 atoms): 309 s on 4 vCPUs (AMD EPYC).", "r²SCAN relaxation, 6 runs (79 to 81 atoms): 14 to 48 s each on 16 vCPUs (AMD EPYC, Intel Xeon).", "r²SCAN single point, 6 runs (79 to 81 atoms): 6 to 17 s each on 16 vCPUs (AMD EPYC, Intel Xeon).", "HSE06 single point, 6 runs (79 to 81 atoms): 16 to 50 s each on 16 vCPUs (AMD EPYC, Intel Xeon)."]}